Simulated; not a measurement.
{"formula": "Sc6Ru5In", "space_group": "Immm", "property": "optical response and colour of a metal", "method": {"name": "r²SCAN", "program": "dft", "known_error": "In our tests on 21 metals, its reflectance near 633 nm missed the measured one by 4 percentage points in the median, but by 19 to 28 in copper, TiN and AuAl₂, and in an earlier test by 38 in VN."}, "notes": ["The spectrum is that of independent particles, without local fields or spin–orbit coupling. The free electrons' damping isn't calculated, but taken as 0.1 eV. The transitions between bands are smeared by 0.1 eV, and their lifetimes, which would smooth peaks and dips, are left out.", "A reflectance is a flat surface's at normal incidence, and the colour is that of its mirror reflection in daylight. They and ε are means over polarisations. The film is free-standing and has that mean ε, and the sunlight is AM1.5G. The sphere is far smaller than the wavelength, and a value for a range is a mean over photon energy. The dip is the lowest clear local minimum from 390 to 750 nm, and its place is only rough.", "The lowest plasmon is taken as the first energy at which ε₁ rises through zero with an ε₂ under 2, or under 5 if that zero is sharp. The strongest peak of energy loss can lie far higher. Over 8 eV ε₁ often grazes zero, so the plasmon can be many eV wide, and another zero could have counted. Its energy hasn't been tested against measurement."], "values": {"unscreened_plasma_energy_of_free_electrons_eV": 4.1, "least_unscreened_plasma_energy_over_polarisations_eV": 3.76, "polarisation_of_plasmon_and_onset": "along b", "lowest_plasmon_eV": 11.56, "interband_onset_eV": null, "reflectance_percent": {"450 nm": 40, "550 nm": 44, "633 nm": 50, "650 nm": 51}, "permittivity_at_633_nm": {"ε1": -1.0, "ε2": 15}, "dip_in_reflectance": {"wavelength_nm": 480, "reflectance_percent": 40}, "interband_ε2": {"0.5 eV": 81, "0.75 eV": 71, "1 eV": 35, "1.25 eV": 21, "1.5 eV": 17, "2 eV": 14, "3 eV": 14, "5 eV": 11}, "plasmonic_quality_−ε1/ε2_at_633_nm": 0.07, "colour_CIELAB": {"L*": 73, "a*": 3, "b*": 5, "C*": 6}, "sunlight_absorbed_by_an_opaque_piece_percent": 42, "daylight_through_a_10_nm_film_percent": 33, "width_of_hyperbolic_range_eV": 0.0, "absorption_of_a_small_sphere_in_water_um2_per_um3": {"400 to 700 nm": 15, "700 to 1350 nm": 6.4}, "mean_interband_ε2_from_800_to_2500_nm": 43}, "structure": {"cell": {"a": 4.581, "b": 6.565, "c": 13.656}, "sites": [["Sc", "4g", 0, 0.2272, 0], ["Sc", "8l", 0, 0.2616, 0.3257], ["Ru", "2b", 0, 0.5, 0.5], ["Ru", "4i", 0, 0, 0.1679], ["Ru", "4j", 0.5, 0, 0.3385], ["In", "2c", 0.5, 0.5, 0]], "relaxed_in": "r²SCAN", "starting_structure": "a calculated one from the Alexandria database"}, "ground_state": {"method": "r²SCAN", "program": "dft", "energy_above_hull_meV_per_atom": 0, "magnetic_order": "none"}, "notes_on_the_results": {"notes": ["The free electrons' plasma energy is 4.10 eV (4.0 along a, 4.5 along b and 3.8 along c). The plasmon is given for light polarised along b, where the crystal conducts best. That polarisation's ε₁ first rises through zero at 2.30 eV, but with an ε₂ of 12 that is too damped to count as a plasmon. The lowest zero that is sharp, or has little loss, is the plasmon at 11.56 eV.", "Up to 8 eV, the mean ε₂ of the transitions between bands has a local peak of 19 at 4.0 eV. For light polarised along b, the ε₂ of the transitions between bands is already over 1 at 0.3 eV, the lowest energy that is looked at, so no onset is given. A clear window, in which it stays under 1 just above the plasmon, is looked for only where the plasmon lies under 5 eV.", "At 633 nm, by axis, ε is −1.1 + 13i along a, −2.8 + 16i along b and 0.87 + 15i along c. Depending on the polarisation, it reflects 49% along a, 54% along b and 48% along c, a contrast of 6 points.", "Between 0.5 and 5 eV, a small sphere of it in water absorbs with its most prominent peak at 2.40 eV, where its cross-section for each volume is 17 μm² per μm³ and ε is 1.2 + 11i for the polarisation that absorbs most. By 5 eV that cross-section has risen further, to 46. The sphere's plasmon needs ε₁ near −3.5 and a small ε₂.", "From 1.90 eV to 2.30 eV, ε₁ is negative for one polarisation and positive for another, and that is the widest of several such stretches. But to count as hyperbolic it has to be larger in size than ε₂ in both, and no such range is 0.05 eV wide. Within that stretch it comes nearest at 2.13 eV, where ε is 0.92 + 12i along a, −1.6 + 13i along b and 1.7 + 15i along c."]}, "run_times": {"this_property": ["r²SCAN single point with independent-particle optics (12 atoms, 320 k-points, 160-point k-mesh for the optics, 197 bands, k·p interpolation between the k-points): 3.1 min on 4 vCPUs (AMD EPYC)."]}}